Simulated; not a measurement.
{"formula": "La2Pt4CuGe3", "space_group": "P-4m2", "property": "relaxed structure and formation energy", "method": {"name": "r²SCAN", "program": "our DFT code", "known_error": "On alloys and other crystals with few anions or none in our tests, it missed measured formation enthalpies by 0.05 eV per atom and volumes by 1.5% on average. Its competing phases and elements may have used any of our builds. Put on one zero, their energies agreed within 0.13 meV per atom in nine of ten, but about one magnetic run in fifty ended in another state."}, "notes": ["A learned potential took the relaxation's first steps, and DFT finished it. No distortion of lower symmetry was looked for, except any that an order of spins or orbitals brings, so the crystal may be unstable against one.", "The values with spin–orbit coupling rest on a further run, with no atom moved. All the others leave it out. In our tests on six compounds, our DFT code and VASP differed by 0.01 eV per atom on average in the coupling's effect on the formation energy.", "The hull is built from a list of measured and predicted phases of these elements, in the same method. Most of those were relaxed by a learned potential and then loosely by DFT, which in a few left the potential's cell as it was.", "In our tests the cohesive energies of 22 transition metals missed by 0.4 eV per atom on average, and a compound carries its elements' errors in proportion.", "The states at the Fermi level are averaged over about 0.1 eV.", "A label such as Pt1 counts that element's sites, in the structure's order.", "The formation energy is relative to double hcp La, fcc Pt, fcc Cu and diamond Ge.", "Our list of phases has no other structure of this formula, so none was compared."], "values": {"formation_energy_eV_per_atom": -0.962, "energy_above_hull_meV_per_atom": 8, "cohesive_energy_eV_per_atom": 5.57, "band_gap_eV": 0.0, "states_at_fermi_level_per_eV_per_atom": 0.41, "unenhanced_sommerfeld_coefficient_mJ_per_K2_per_mol_of_atoms": 0.96, "density_g_per_cm3": 11.6, "volume_Å3_per_atom": 19.18, "magnetic_order": "none", "formation_energy_with_spin_orbit_eV_per_atom": -0.943, "band_gap_with_spin_orbit_eV": 0.0, "states_at_fermi_level_with_spin_orbit_per_eV_per_atom": 0.44, "dimensions_of_bonding": 3, "is_polar": false, "nearest_neighbours_Å": {"Pt–Ge": 2.46, "Pt–Cu": 2.53, "La–Cu": 3.26}, "neighbours": {"La": "2 Cu at 3.26 Å, 6 Ge (2 at 3.26 and 4 at 3.35 Å) and 8 Pt (4 at 3.30 and 4 at 3.40 Å) [1 more Ge at 3.91 Å]", "Pt1 and Pt2": "4 Ge at 2.54 Å, 4 Pt at 3.09 Å and 4 La at 3.40 Å", "Pt3": "3 Ge (1 at 2.46 and 2 at 2.53 Å), 2 Cu at 2.53 Å and 4 La at 3.30 Å", "Cu": "4 Pt at 2.53 Å, 4 Ge at 3.09 Å and 4 La at 3.26 Å", "Ge1": "4 Pt at 2.53 Å, 4 Cu at 3.09 Å and 4 La at 3.26 Å", "Ge2": "5 Pt (1 at 2.46 and 4 at 2.54 Å) and 4 La at 3.35 Å [1 more La at 3.91 Å]"}, "lowest_mixture_of_other_formulas": [{"formula": "LaPt2Ge2", "space_group": "P2_1/c", "share_of_atoms": 0.74, "formation_energy_eV_per_atom": -1.045, "structure_is_from": "the Materials Project"}, {"formula": "LaPt2Cu3", "space_group": "Cmmm", "share_of_atoms": 0.2, "formation_energy_eV_per_atom": -0.632, "structure_is_by_analogy": true}, {"formula": "La7Pt16", "space_group": "I-42m", "share_of_atoms": 0.048, "formation_energy_eV_per_atom": -1.148, "structure_is_by_analogy": true}, {"formula": "LaPtGe", "space_group": "I4_1md", "share_of_atoms": 0.013, "formation_energy_eV_per_atom": -1.206, "structure_is_from": "the Materials Project"}], "energy_above_that_mixture_meV_per_atom": 8}, "structure": {"cell": {"a": 4.368, "c": 10.052}, "sites": [["La", "2g", 0, 0.5, 0.2594], ["Pt", "1a", 0, 0, 0], ["Pt", "1b", 0.5, 0.5, 0], ["Pt", "2g", 0, 0.5, 0.6261], ["Cu", "1c", 0.5, 0.5, 0.5], ["Ge", "1d", 0, 0, 0.5], ["Ge", "2g", 0, 0.5, 0.8704]], "relaxed_in": "r²SCAN", "before_relaxation": {"source": "a calculated one from the Alexandria database", "space_group": "P-4m2", "cell": {"a": 4.401, "c": 10.111}, "sites": [["La", "2g", 0, 0.5, 0.2602], ["Pt", "1a", 0, 0, 0], ["Pt", "1b", 0.5, 0.5, 0], ["Pt", "2g", 0, 0.5, 0.6274], ["Cu", "1c", 0.5, 0.5, 0.5], ["Ge", "1d", 0, 0, 0.5], ["Ge", "2g", 0, 0.5, 0.8708]]}}, "notes_on_the_results": {"notes": ["No lower state came from starting with parallel or opposed spins."]}, "run_times": {"relaxation_and_ground_state": ["The learned potential PET-MAD, first guess at the structure, which DFT may not use (10 atoms): 15 s on 4 vCPUs (AMD EPYC).", "Our DFT code, r²SCAN single point, 9 runs (10 atoms): from 14 s (196 k-points, light settings) to 32 s (486 k-points) on 4 vCPUs (AMD EPYC), summing to 3.1 min.", "Our DFT code, r²SCAN single point, 3 runs (20 atoms, spin-polarised, light settings): from 24 s (98 k-points) to 35 s (128 k-points) on 16 vCPUs (AMD EPYC), summing to 87 s.", "Our DFT code, r²SCAN relaxation (10 atoms, 196 k-points, 5 steps): 33 s on 4 vCPUs (AMD EPYC).", "Our DFT code, r²SCAN single point with band energies (10 atoms, 256 k-points, bands at 126 k-points): 16 s on 16 vCPUs (AMD EPYC).", "Our DFT code, r²SCAN single point with density of states (10 atoms, 147 k-points, 1,176-point k-mesh for the density of states): 16 s on 16 vCPUs (AMD EPYC).", "Our DFT code, r²SCAN+SOC single point with density of states (10 atoms, 147 k-points, 1,176-point k-mesh for the density of states): 43 s on 16 vCPUs (AMD EPYC).", "Together these used 59 vCPU-minutes."]}}